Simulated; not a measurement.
{"formula": "YRh2Si2", "space_group": "P4/nmm", "property": "Bader charges", "method": {"name": "r²SCAN, with Bader's analysis of the density", "program": "our DFT code", "known_error": "In our tests on over 100 crystals, our DFT code's and VASP's mean charges of an element differed by 0.01 e in the median, and by about 0.3 e at most, in perchlorates, where our DFT code's match a calculation with all the electrons."}, "notes": ["Sites are numbered by element in the order of the structure's list, and are given only where an element's atoms differ by 0.05 e or more.", "A Bader charge is not an oxidation state: in a salt it's usually smaller, and in an alloy it also counts how the atoms share the space.", "Our own script averages the atoms' charges, and gives any maximum of the density on a bond between two like atoms of a non-metal or metalloid to those atoms.", "Electrons between the atoms, as in an electride, count as an atom's unless the density has a maximum there."], "structure": {"origin_choice": 2, "cell": {"a": 4.1, "c": 9.757}, "sites": [["Y", "2c", 0.25, 0.25, 0.2558], ["Rh", "2a", 0.75, 0.25, 0], ["Rh", "2c", 0.25, 0.25, 0.6279], ["Si", "2b", 0.75, 0.25, 0.5], ["Si", "2c", 0.25, 0.25, 0.8707]], "relaxed_in": "r²SCAN", "starting_structure": "a calculated one from the Alexandria database"}, "values": {"mean_charges_e": {"Y": 1.79, "Rh": -1.39, "Si": 0.49}, "charges_of_unlike_sites_e": {"Rh1": -1.05, "Rh2": -1.72, "Si1": 0.52, "Si2": 0.46}, "mean_basin_volumes_Å3": {"Y": 14.6, "Rh": 20.5, "Si": 13.2}}, "ground_state": {"method": "r²SCAN", "program": "our DFT code", "energy_above_hull_meV_per_atom": 67, "magnetic_order": "none"}, "notes_on_the_results": {"notes": ["The remaining notes are on the crystal's structure and ground state.", "The crystal lies 67 meV per atom above another structure of this formula, a measured one (COD 1539353) in space group I4/mmm."]}, "run_times": {"this_property": ["Our DFT code, r²SCAN single point with Bader charges (10 atoms, 576 k-points): 43 s on 4 vCPUs (Intel Xeon)."]}}